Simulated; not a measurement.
{"formula": "In2TeS2", "space_group": "I4_1md", "property": "electronic permittivity and Born charges", "method": {"name": "HSE06 perturbation theory, with the ions held, on the structure from r²SCAN+rVV10", "program": "dft", "known_error": "In our tests of HSE06 on 19 crystals without moments, the electronic permittivity was typically 2% from the measured one, and at worst 35% too low."}, "notes": ["The indices and the reflectance, at normal incidence, hold well below the gap and above the vibrations, and the polarisability is by Clausius and Mossotti's relation. A single permittivity is a mean over directions, and the single index and the reflectance follow from the mean electronic permittivity. The principal indices are listed lowest first, and the birefringence is their spread.", "Tensors have x along a and y in the plane of a and b, and a Born tensor is that of the atom at its site's listed position, with a row for each direction of the field.", "The structure's stability wasn't tested in HSE06.", "The values leave out spin–orbit coupling.", "The remaining notes are on the crystal's structure and ground state.", "The gap in r²SCAN+rVV10 is typically 20 to 30% too narrow, by our tests."], "values": {"electronic_permittivity": 5.34, "refractive_index": 2.31, "principal_refractive_indices": [2.272, 2.329, 2.329], "birefringence": 0.057, "reflectance_below_the_gap": 0.157, "electronic_polarisability_Å3_per_formula_unit": 21.9, "electronic_permittivity_tensor": [[5.42, 0, 0], [0, 5.42, 0], [0, 0, 5.16]], "born_charges_e": [{"site": "In", "mean": 2.55, "tensor": [[1.82, 0, 0], [0, 3.51, 0.2], [0, 0.74, 2.31]]}, {"site": "Te", "mean": -1.18, "tensor": [[-2.03, 0, 0], [0, -0.68, 0], [0, 0, -0.84]]}, {"site": "S", "mean": -1.96, "tensor": [[-2.33, 0, 0], [0, -1.65, -0.49], [0, -0.56, -1.89]]}]}, "structure": {"cell": {"a": 7.529, "c": 10.933}, "sites": [["In", "8b", 0, 0.2285, 0], ["Te", "4a", 0, 0, 0.5844], ["S", "8b", 0, 0.2554, 0.2255]], "relaxed_in": "r²SCAN+rVV10", "starting_structure": "a calculated one, made by putting other elements into a structure from the Materials Project or the Crystallography Open Database and relaxing it with the learned potential PET-OMat"}, "ground_state": {"method": "r²SCAN+rVV10", "program": "dft", "energy_above_hull_meV_per_atom": 34, "magnetic_order": "none"}, "notes_on_the_results": {"notes": ["The field's k-mesh was a little too coarse. So the response is corrected by two thirds of the change that r²SCAN shows from that mesh to a converged one, since HSE06's electronic permittivity changed by about that share in our tests. Uncorrected, its mean is 5.18."]}, "run_times": {"this_property": ["HSE06 single point (10 atoms, 16 k-points): 20 s on 16 vCPUs (AMD EPYC).", "HSE06 DFPT permittivity and Born charges with their ground state (10 atoms, 16 k-points): 6.0 min on 16 vCPUs (Intel Xeon).", "r²SCAN DFPT permittivity and Born charges with their ground state (10 atoms, 16 k-points): 46 s on 4 vCPUs (AMD EPYC).", "r²SCAN DFPT permittivity and Born charges with their ground state (10 atoms, 75 k-points, 144-point k-mesh for the field's response in a reduced basis): 2.1 min on 16 vCPUs (AMD EPYC).", "Together these used 2.3 vCPU-hours."]}}